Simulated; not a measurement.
{"formula": "Sc2MgAg6", "space_group": "C2/m", "property": "electric field gradients and quadrupole couplings", "method": {"name": "r²SCAN", "program": "dft", "known_error": "In our tests on 74 crystals, 83 quadrupole couplings of various elements lay typically 10% from the measured ones, and within 25% four times in five, though small ones can be far off."}, "notes": ["The gradients are for atoms at rest. Vzz is the tensor's principal value of largest size. A coupling is the size of eQVzz/h, for the isotope's tabulated quadrupole moment Q (Stone, IAEA, INDC(NDS)-0833, 2021). A site's number counts its element's sites in the structure's order."], "caution": "Some of these results are doubtful; see the notes after them.", "values": {"sites": {"Sc": {"Vzz_1e21_V_per_m2": 0.67, "asymmetry": 0.81, "Vzz_axis": "towards a neighbouring Ag", "isotope": "45Sc", "quadrupole_coupling_size_MHz": 3.57, "highest_NQR_line_MHz": 0.711}, "Mg": {"Vzz_1e21_V_per_m2": 0.65, "asymmetry": 0.2, "isotope": "25Mg", "quadrupole_coupling_size_MHz": 3.13, "highest_NQR_line_MHz": 0.93}, "Ag1": {"Vzz_1e21_V_per_m2": -3.4, "asymmetry": 0.93}, "Ag2": {"Vzz_1e21_V_per_m2": -3.05, "asymmetry": 0.34}}}, "structure": {"cell": {"a": 5.045, "b": 14.972, "c": 5.003, "beta": 118.61}, "sites": [["Sc", "4g", 0, 0.1647, 0], ["Mg", "2c", 0, 0, 0.5], ["Ag", "4i", 0.3385, 0, 0.1758], ["Ag", "8j", 0.1657, 0.3322, 0.3324]], "relaxed_in": "r²SCAN", "starting_structure": "a calculated one from the Alexandria database"}, "ground_state": {"method": "r²SCAN", "program": "dft", "energy_above_hull_meV_per_atom": 52, "magnetic_order": "none"}, "notes_on_the_results": {"notes": ["At Mg, Ag1 and Ag2, a coarser mesh of k-points may change the gradient by up to a quarter, or by 0.04 × 10²¹ V/m² where it is small.", "Where the asymmetry is near 1, Vzz's sign and axis say little."]}, "run_times": {"this_property": ["r²SCAN single point with electric field gradients, 2 runs (9 atoms): 20 s (1,404 k-points) and 25 s (2,816 k-points) on 16 vCPUs (AMD EPYC)."]}}